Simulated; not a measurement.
{"formula": "Mn2(CO3)3", "space_group": "P1", "property": "effective masses", "method": {"name": "r²SCAN+U without spin–orbit coupling or phonons, as the bare bands' conductivity masses, averaged over each edge's carriers at 300 K", "program": "The DFT code and BoltzTraP2 26.3.1"}, "notes": ["A carrier's mass is the harmonic mean over directions.", "The distance to the next band is the least at one k-point, among the states within 0.1 eV of the edge.", "The moments are held in their order, which a real crystal may have lost at 300 K. Another order, even of nearly the same energy, can halve or double a heavy mass.", "Values are capped at 50 mₑ. A heavier mass is only rough, and the interpolation's noise can make it far too light.", "These masses can depend strongly on the U, and with the same U two codes differed by a quarter in one of our tests. Real carriers in such a crystal may hop as small polarons, which are left out.", "The remaining notes are on the crystal's structure and ground state.", "In our tests on oxides, the gap in r²SCAN with a U missed measured ones by 0.5 eV on average, and was about as often too wide as too narrow.", "r²SCAN+U can choose the wrong magnetic order, or give one to a crystal that really has none."], "caution": "Some of these results are doubtful; see the notes after them.", "structure": {"cell": {"a": 7.558, "b": 7.527, "c": 7.578, "alpha": 105.7, "beta": 107.65, "gamma": 106.72}, "sites": [["Mn", "1a", 0, 0, 0], ["Mn", "1a", 0.0531, 0.5209, 0.3805], ["Mn", "1a", 0.3933, 0.0662, 0.5427], ["Mn", "1a", 0.5145, 0.3849, 0.0631], ["C", "1a", 0.1368, 0.9335, 0.7486], ["C", "1a", 0.3191, 0.4298, 0.6804], ["C", "1a", 0.4176, 0.6775, 0.3222], ["C", "1a", 0.6785, 0.3168, 0.4277], ["C", "1a", 0.7568, 0.1692, 0.9542], ["C", "1a", 0.9371, 0.7698, 0.1555], ["O", "1a", 0.0013, 0.7947, 0.7526], ["O", "1a", 0.1225, 0.8925, 0.2062], ["O", "1a", 0.1982, 0.8982, 0.6067], ["O", "1a", 0.208, 0.1126, 0.8945], ["O", "1a", 0.261, 0.5564, 0.625], ["O", "1a", 0.2364, 0.5419, 0.2565], ["O", "1a", 0.268, 0.2542, 0.5482], ["O", "1a", 0.4265, 0.4887, 0.8673], ["O", "1a", 0.4795, 0.857, 0.4443], ["O", "1a", 0.5379, 0.2632, 0.2527], ["O", "1a", 0.5423, 0.6273, 0.2605], ["O", "1a", 0.5989, 0.2089, 0.8923], ["O", "1a", 0.6313, 0.2556, 0.5551], ["O", "1a", 0.8027, 0.808, 0.0395], ["O", "1a", 0.7905, 0.0512, 0.8245], ["O", "1a", 0.8633, 0.4275, 0.4855], ["O", "1a", 0.8789, 0.2361, 0.1385], ["O", "1a", 0.8858, 0.6219, 0.2053]], "relaxed_in": "r²SCAN+U (U = 1.7 eV on Mn)", "starting_structure": "a calculated one from the Materials Project"}, "values": {"electron_mass_mₑ": 2.6, "electron_masses_by_direction_mₑ": {"at 11° from [1−11]": 2.1, "at 22° from the normal to the ac plane": 2.7, "at 15° from [10−1]": 3.4}, "electron_density_of_states_mass_mₑ": 3.3, "effective_density_of_conduction_states_at_300_K_per_cm3": 1.5e+20, "distance_to_the_next_conduction_band_of_its_spin_eV": 0.25, "hole_mass_mₑ": 32, "hole_masses_by_direction_mₑ": {"at 16° from c": 14, "at 16° from [1−10]": "over 50", "at 18° from [111]": "over 50"}, "hole_density_of_states_mass_mₑ": 12, "effective_density_of_valence_states_at_300_K_per_cm3": 9.9e+20, "distance_to_the_next_valence_band_of_its_spin_eV": 0.56}, "ground_state": {"method": "r²SCAN+U", "program": "dft", "energy_above_hull_meV_per_atom": 70, "magnetic_order": "antiferromagnetic"}, "notes_on_the_results": {"notes": ["Holes: 14.1 mₑ at 16° from c, 55 at 16° from [1−10] and 250 at 18° from [111], with a harmonic mean of 32.2. Their density-of-states mass, with all bands and valleys, is 11.6 mₑ. At the edge's own wavevector, the next band of its spin lies 0.77 eV lower. Among the states within 0.1 eV of the edge, that vertical distance falls to about 0.56 eV.", "The gap of these bands, 0.90 eV, is well under HSE06's, 2.38, but HSE06 can overstate the gaps of such compounds, so either may be the nearer.", "The magnetic cell is twice as large as the crystal's primitive cell. That folds the bands, so the next band can be the same one, brought from another wavevector.", "The remaining notes are on the crystal's structure and ground state.", "The crystal's relaxation moved far from the starting structure."], "on_the_method": {"known_error": "We have no test on magnets or on bands as narrow as its holes', whose masses depend strongly on the functional and the U, and whose real carriers often hop as small polarons."}}, "run_times": {"this_property": ["r²SCAN+U single point with band energies, 6 runs (56 atoms, 64 k-points, spin-polarised): from 1.9 min (bands at 1 k-point) to 11 min (bands at 320 k-points) on 16 vCPUs (AMD EPYC), summing to 41 min.", "BoltzTraP2, band interpolation and Boltzmann transport (56 atoms, 8 bands, 362 irreducible k-points): 6 s on 4 vCPUs (AMD EPYC).", "Together these used 11 vCPU-hours."]}}